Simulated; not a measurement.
{"formula": "La2SnS5", "space_group": "Pbam", "property": "point defect", "of": {"defect": "Sn on La's site"}, "method": {"name": "DD-RSH-CAM supercell at one k-point, with the atoms held where r²SCAN left them after a search in PBEsol, and corrected for its size", "program": "VASP 6.6.1, with our DFT code for the band gap and the permittivities, and pydefect 0.10.1 for the correction"}, "notes": ["Only the nearest neighbours are listed, so longer bonds may be left out."], "caution": "Some of these results are doubtful; see the notes after them.", "values": {"host_band_gap_eV": 0.64, "stable_charges": null, "transition_levels": [{"charges": "0/-1", "above_valence_band_eV": null, "below_conduction_band_eV": null}]}, "structure": {"cell": {"a": 7.978, "b": 11.352, "c": 4.024}, "sites": [["La", "4g", 0.0742, 0.3312, 0], ["Sn", "2b", 0, 0, 0.5], ["S", "2d", 0, 0.5, 0.5], ["S", "4g", 0.1867, 0.0697, 0], ["S", "4h", 0.1431, 0.7987, 0.5]], "relaxed_in": "r²SCAN", "starting_structure": "a calculated one from the Materials Project"}, "ground_state": {"method": "r²SCAN", "program": "our DFT code", "energy_above_hull_meV_per_atom": 0, "magnetic_order": "none"}, "notes_on_the_results": {"notes": ["Those differ slightly, which adds to the error of any difference between the runs, and can by itself fail a check.", "Charges from +1 to −1 were calculated, in a supercell of 64 atoms whose images lie 11.3 Å apart. There, at one mean-value k-point, away from Γ, VASP relaxed ten defect structures with PBEsol, and then, with r²SCAN, the best at each charge that the defect held. A relaxation stops, often at its first step in the second functional, once it is predicted to gain under 4 meV more in the first or 8 meV in the second, and that gain is counted. One that runs out of steps may have up to 50 meV left. The size correction (after Kumagai and Oba) uses a static permittivity of 22 to 27 by axis, from our DFT code's perturbation theory with r²SCAN. That functional gives this crystal a direct gap of only 0.31 eV, so the permittivity is a rough one, from a coarse k-mesh that avoids the points of high symmetry.", "VASP then ran DD-RSH-CAM on two of the defect's structures and on the perfect cell, with the atoms held. Those are the states that were stable in r²SCAN or might become so, and the hybrid hasn't tested any other charge. The valence-band top is the perfect cell's highest level, moved by r²SCAN's step from its k-point to the true top, and the gap of 0.6 eV is DD-RSH-CAM's by our DFT code. These values leave out spin–orbit coupling, which hardly changes the ground state's gap. DD-RSH-CAM's share of exact exchange falls from 100% at short range to 10% at long range, which is the inverse of the crystal's electronic permittivity, and is half way between at 0.4 Å.", "As the Fermi level rises through the gap, the defect's charge seems to go from 0 to −1. (0/−1) isn't settled, and came out shallow: no deeper state of its hole was found, and a hydrogen-like model with a calculated band mass of 0.64 free-electron masses binds it by roughly 0.015 eV. No positive state was found to be stable in the gap.", "Counting from the valence-band top, the study from r²SCAN's energies, in HSE06's gap of 0.6 eV, has (0/−1) shallow, about 0.015 eV from the valence-band top by a hydrogen-like model. Not all of that study's levels are settled.", "At a charge of −1, it has 5 S at 2.73 to 2.96 Å, where La had 9 S at 2.84 to 3.31 Å (of which 4 S are now 3.37 to 3.60 Å away), and lies 0.4 Å off the site.", "In DD-RSH-CAM some of the charge is in a band at a charge of 0, so that state is left out.", "These further numbers aren't settled. A state at a charge of 0 isn't counted, since some of the charge is in a band. If it is counted, then by DD-RSH-CAM's own states, at 0 and −1, (0/−1) lies 0.18 eV above the valence-band top. The energy of so spread a hole depends on the cell. At its one k-point, the perfect crystal's highest filled level lies 0.06 eV below the valence-band top, and the hole gains up to 0.16 eV by exchange with itself.", "The study in r²SCAN has this doubt. By a count of its electrons it could be a donor, but no run at a positive charge gave a state that is counted. r²SCAN's valence band lies above HSE06's, and may cover a donor level. So any level near that band may be wrong, and a positive charge may be stable.", "The remaining notes are on the crystal's structure and ground state.", "In r²SCAN, a gap as narrow as this crystal's is often half the real one, or less."], "on_the_method": {"known_error": "This sort of defect wasn't checked systematically, but donors' levels deeper than 0.1 eV were 0.4 eV from measured ones on average, and anion vacancies' 0.2 eV."}}, "run_times": {"this_property": ["Our DFT code, r²SCAN DFPT permittivity and Born charges with their ground state (16 atoms, 120 k-points, further k-points of its own for the field's response): 93 s on 16 vCPUs (AMD EPYC).", "Our DFT code, RPA@r²SCAN dielectric matrix at one q-point with its ground state (16 atoms, 2 k-points, 1,521 empty bands, 150 eV screening cutoff): 37 s on 16 vCPUs (AMD EPYC).", "Our DFT code, DD-RSH-CAM single point (16 atoms, 48 k-points): 2.2 min on 32 vCPUs (AMD EPYC).", "Our DFT code, DD-RSH-CAM's screened stand-in single point with band energies, 2 runs (16 atoms, 48 k-points): 2.3 min (bands at 1 k-point) and 2.7 min (bands at 4 k-points) on 32 vCPUs (AMD EPYC).", "Our DFT code, r²SCAN single point (16 atoms, 24 k-points): 13 s on 4 vCPUs (AMD EPYC).", "Our DFT code, HSE06 single point with band energies, 2 runs (16 atoms, 48 k-points): 2.0 min (bands at 1 k-point) and 2.6 min (bands at 4 k-points) on 32 vCPUs (AMD EPYC).", "Our DFT code, r²SCAN single point with band energies (16 atoms, 72 k-points, bands at 4 k-points): 24 s on 4 vCPUs (AMD EPYC).", "Our DFT code, r²SCAN DFPT permittivity and Born charges with their ground state (16 atoms, 30 k-points): 2.5 min on 16 vCPUs (AMD EPYC).", "Our DFT code, r²SCAN DFPT Γ-point phonons with their ground state (16 atoms, 30 k-points): 21 min on 16 vCPUs (AMD EPYC).", "pydefect, finite-size charge corrections, 10 runs: 3 to 4 s each on 4 vCPUs (AMD EPYC), summing to 32 s.", "Its runs, timed or not, include those on the perfect crystal, and the semilocal search for the defect's structures."]}}